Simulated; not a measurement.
{"formula": "Ta2C", "space_group": "Pnma", "property": "electric field gradients and quadrupole couplings", "method": {"name": "r²SCAN", "program": "dft", "known_error": "In our tests on 74 crystals, 83 quadrupole couplings of various elements lay typically 10% from the measured ones, and within 25% four times in five, though small ones can be far off."}, "notes": ["The gradients are for atoms at rest. Vzz is the tensor's principal value of largest size. A coupling is the size of eQVzz/h, for the isotope's tabulated quadrupole moment Q (Stone, IAEA, INDC(NDS)-0833, 2021). A site's number counts its element's sites in the structure's order.", "Spin–orbit coupling is left out, which can move the gradients at and beside Ta. In our tests it moved some heavy elements' by next to nothing, and Bi's in Bi₂Se₃ by over half."], "caution": "Some of these results are doubtful; see the notes after them.", "values": {"sites": {"Ta1": {"Vzz_1e21_V_per_m2": -9.3, "asymmetry": 0.15, "Vzz_axis": "along c", "isotope": "181Ta", "quadrupole_coupling_size_MHz": 713, "highest_NQR_line_MHz": 152}, "Ta2": {"Vzz_1e21_V_per_m2": -17.6, "asymmetry": 0.41, "Vzz_axis": "at 46° to its shortest bond (to C)", "isotope": "181Ta", "quadrupole_coupling_size_MHz": 1346, "highest_NQR_line_MHz": 283}, "C": {"Vzz_1e21_V_per_m2": -0.4, "asymmetry": 0.55}}}, "structure": {"cell": {"a": 10.912, "b": 3.072, "c": 4.934}, "sites": [["Ta", "4c", 0.0456, 0.25, 0.2501], ["Ta", "4c", 0.2043, 0.25, 0.7357], ["C", "4c", 0.3772, 0.25, 0.4908]], "relaxed_in": "r²SCAN", "starting_structure": "a calculated one from the Alexandria database"}, "ground_state": {"method": "r²SCAN", "program": "dft", "energy_above_hull_meV_per_atom": 10, "magnetic_order": "none"}, "notes_on_the_results": {"notes": ["By Löwdin's projections, Ta1's d orbitals hold 3.87 electrons, and dxy + dx²−y² − (dxz + dyz)/2 − dz² is −0.04, with z along the axis of Vzz; Ta2's d orbitals hold 3.94 electrons, and dxy + dx²−y² − (dxz + dyz)/2 − dz² is +0.02, with z along the axis of Vzz. These counts move charge from anions to cations, so they compare only between sites with like neighbours, and to about 0.03 electron. A positive imbalance makes Vzz more positive, but uneven p orbitals, which aren't counted, often outweigh it.", "At C, a coarser mesh of k-points may change the gradient by up to a quarter, or by 0.04 × 10²¹ V/m² where it is small.", "The remaining notes are on the crystal's structure and ground state.", "The crystal lies 10 meV per atom above another structure of this formula, a measured one (COD 8101059) in space group P-3m1."]}, "run_times": {"this_property": ["r²SCAN single point with electric field gradients, 2 runs (12 atoms): 7 s (560 k-points) and 9 s (1,080 k-points) on 16 vCPUs (AMD EPYC).", "r²SCAN single point (12 atoms, 560 k-points): 10 s on 16 vCPUs (AMD EPYC).", "Together these used 6.9 vCPU-minutes."]}}